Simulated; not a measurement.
{"formula": "KLiCuF6", "space_group": "C2/m", "property": "altermagnetism and spin splitting", "method": {"name": "r²SCAN", "program": "dft", "known_error": "Its classing of a given order agreed with a second analysis for all 137 antiferromagnets in our tests, so it is as sure as the calculated order and structure."}, "notes": ["The remaining notes are on the crystal's structure and ground state.", "r²SCAN can choose the wrong magnetic order, or give one to a crystal that really has none."], "caution": "The crystal's structure or ground state is in some doubt; see the notes after the results.", "values": {"is_altermagnet": false, "largest_spin_moment_within_a_sphere_μB": 0.58, "best_other_order_less_best_altermagnet_meV_per_magnetic_atom": -1.4}, "structure": {"cell": {"a": 11.692, "b": 7.242, "c": 6.646, "beta": 124.21}, "sites": [["K", "4i", 0.3519, 0, 0.6216], ["Li", "2a", 0, 0, 0], ["Li", "2c", 0, 0, 0.5], ["Cu", "4e", 0.25, 0.25, 0], ["F", "4i", 0.0807, 0, 0.3235], ["F", "4i", 0.2302, 0, 0.0736], ["F", "8j", 0.0926, 0.3018, 0.9687], ["F", "8j", 0.1583, 0.2001, 0.6816]], "relaxed_in": "r²SCAN", "starting_structure": "a calculated one from the Alexandria database"}, "ground_state": {"method": "r²SCAN", "program": "dft", "energy_above_hull_meV_per_atom": 59, "magnetic_order": "antiferromagnetic"}, "notes_on_the_results": {"notes": ["In the calculated order, spins are opposed in all of the Cu–Cu pairs at 3.62 Å. The real crystal's pattern can be another.", "It isn't an altermagnet, since a translation takes one spin's atoms to the other's, which makes the two spins' bands the same at every k-point. Of the orders that were searched, the best altermagnet lies 1.4 meV per Cu higher.", "The remaining notes are on the crystal's structure and ground state.", "The crystal's relaxation began in space group Imma with 18 atoms in the primitive cell, and didn't keep that symmetry.", "Without a U, the gap in r²SCAN of a compound with moments on an open d shell can be several times too narrow."]}}